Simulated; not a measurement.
{"formula": "NbNi6Al", "space_group": "P-6m2", "property": "electric field gradients and quadrupole couplings", "method": {"name": "r²SCAN", "program": "our DFT code", "known_error": "In our tests on 74 crystals, 83 quadrupole couplings of various elements lay typically 10% from the measured ones, and within 25% four times in five, though small ones can be far off."}, "notes": ["The gradients are for atoms at rest. Vzz is the tensor's principal value of largest size. A coupling is the size of eQVzz/h, for the isotope's tabulated quadrupole moment Q (Stone, IAEA, INDC(NDS)-0833, 2021). A site's number counts its element's sites in the structure's order."], "caution": "Some of these results are doubtful; see the notes after them.", "structure": {"cell": {"a": 5.07, "c": 4.133}, "sites": [["Nb", "1a", 0, 0, 0], ["Ni", "3j", 0.5036, 0.4964, 0], ["Ni", "3k", 0.8273, 0.1727, 0.5], ["Al", "1d", "1/3", "2/3", 0.5]], "relaxed_in": "r²SCAN", "starting_structure": "a calculated one from the Alexandria database"}, "values": {"sites": {"Nb": {"Vzz_1e21_V_per_m2": -2.91, "asymmetry": 0.0, "isotope": "93Nb", "quadrupole_coupling_size_MHz": 22.5, "highest_NQR_line_MHz": 3.76}, "Ni1": {"Vzz_1e21_V_per_m2": 5.89, "asymmetry": 0.21, "isotope": "61Ni", "quadrupole_coupling_size_MHz": 23.1, "highest_NQR_line_MHz": 11.6}, "Ni2": {"Vzz_1e21_V_per_m2": 2.05, "asymmetry": 0.03, "isotope": "61Ni", "quadrupole_coupling_size_MHz": 8.03, "highest_NQR_line_MHz": 4.02}, "Al": {"Vzz_1e21_V_per_m2": -0.13, "asymmetry": 0.0, "Vzz_axis": "along c", "isotope": "27Al", "quadrupole_coupling_size_MHz": 0.464, "highest_NQR_line_MHz": 0.139}}}, "ground_state": {"method": "r²SCAN", "program": "our DFT code", "energy_above_hull_meV_per_atom": 52, "magnetic_order": "none"}, "notes_on_the_results": {"notes": ["By Löwdin's projections, Al's p orbital along the axis of Vzz holds 0.91 electrons, and the two across it 0.88 each on average. These counts move charge from anions to cations, so they compare only between sites with like neighbours, and to about 0.03 electron. In our tests an imbalance of under 0.2 electron followed the gradient poorly.", "The gradient at Ni1 and Ni2 is less sure than the known error says. In our repeats of gradients over 0.3 × 10²¹ V/m² that passed our other checks, our DFT code's and VASP's sizes differed by over a quarter at 17 of 48 sites of Ni and 12 of 44 of Ir, against 4% of all others.", "At Nb, Ni1 and Ni2, a coarser mesh of k-points may change the gradient by up to a quarter, or by 0.04 × 10²¹ V/m² where it is small.", "The remaining notes are on the crystal's structure and ground state.", "The crystal lies 52 meV per atom above another structure of this formula, one from Alexandria in space group P4/mmm."]}, "run_times": {"this_property": ["Our DFT code, r²SCAN single point with electric field gradients (8 atoms, 5,120 k-points): 30 s on 16 vCPUs (Intel Xeon).", "Our DFT code, r²SCAN single point with electric field gradients (8 atoms, 2,704 k-points): 79 s on 4 vCPUs (Intel Xeon).", "Our DFT code, r²SCAN single point (8 atoms, 1,200 k-points): 50 s on 4 vCPUs (Intel Xeon).", "Together these used 17 vCPU-minutes."]}}